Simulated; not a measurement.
{"formula": "RbCrCl3", "space_group": "C2/c", "property": "orbital make-up of the electronic states", "method": {"name": "r²SCAN+U+rVV10 (U = 1 eV on Cr), with Löwdin's projections of the states", "program": "our DFT code", "known_error": "In our tests on eleven compounds of Cr to Ni, VASP's U, which acts on other orbitals than our DFT code's, gave the d states 1 to 9 points more of the valence edge, in one made the lowest empty state another band's, and moved the d states' centre up by up to 0.4 eV and the anion's p down by up to 0.6 in the five where those were compared, while another choice of orbitals often changes a share by 10 to 60% of itself."}, "notes": ["Our DFT code projects the states on free atoms' orbitals, made orthogonal by Löwdin's method, and our own script averages over energy, so counts and shares are approximate.", "A shell's centre is the mean energy of the middle 80% of its filled states, over all its element's atoms, and its marks are the means around their 10% and 90% points. Its count includes its share of the bonds, so a formally empty shell has one too.", "Energies are from the valence-band top, and states are counted down to −17 eV. A shell may have gaps between its marks, so its centre is a mean and needn't be a level. Weight in a distant band can pull a mark far out, and the centre too.", "The U lowers the filled states of the shell that it acts on and raises the empty ones, so these figures depend on its size.", "The shares of the highest filled and the lowest empty state are means over any states that are degenerate with them. Those within 0.3 eV can differ, since a flatter band nearby can outweigh that state.", "The rest of the states lies in shells that aren't named, such as most elements' outer s, or in no orbital, as between the atoms. Most metals' empty p shells aren't projected on, so their neighbours' counts and shares take in part of that weight.", "These states are calculated without spin–orbit coupling, which would split Rb 4p.", "The remaining notes are on the crystal's structure and ground state.", "In our tests on five chlorides and bromides, the gap in r²SCAN with a U was up to 1.5 eV too narrow.", "r²SCAN+U+rVV10 can choose the wrong magnetic order, or give one to a crystal that really has none."], "caution": "The crystal's structure or ground state is in some doubt; see the notes after the results.", "structure": {"cell": {"a": 12.089, "b": 6.941, "c": 12.392, "beta": 93.18}, "sites": [["Rb", "8f", 0.166, 0.4816, 0.3712], ["Cr", "4a", 0, 0, 0], ["Cr", "4e", 0, 0.9653, 0.25], ["Cl", "8f", 0.0789, 0.2137, 0.1399], ["Cl", "8f", 0.0842, 0.2738, 0.6428], ["Cl", "8f", 0.1674, 0.0145, 0.9073]], "relaxed_in": "r²SCAN+U+rVV10 (U = 1 eV on Cr)", "starting_structure": "a calculated one from the Materials Project"}, "values": {"filled_shells": {"Rb 4p": {"electrons_per_atom": 6.0, "centre_eV": -10.86, "lower_mark_eV": -10.9, "upper_mark_eV": -10.8}, "Cr 3d": {"electrons_per_atom": 4.6, "centre_eV": -2.1, "lower_mark_eV": -5.0, "upper_mark_eV": -0.3}, "Cl 3p": {"electrons_per_atom": 5.6, "centre_eV": -3.82, "lower_mark_eV": -5.2, "upper_mark_eV": -2.5}}, "shares_within_0.3_eV_of_the_valence_band_top_percent": {"Cr 3d": 69, "Cl 3p": 26, "the rest": 5}, "shares_within_0.3_eV_of_the_conduction_band_bottom_percent": {"Cr 3d": 70, "Cl 3p": 24, "the rest": 6}, "shares_of_the_highest_filled_state_percent": {"Cr 3d": 68, "Cl 3p": 28, "the rest": 4}, "shares_of_the_lowest_empty_state_percent": {"Cr 3d": 71, "Cl 3p": 21, "the rest": 8}}, "ground_state": {"method": "r²SCAN+U+rVV10", "program": "our DFT code", "energy_above_hull_meV_per_atom": 0, "magnetic_order": "ferrimagnetic"}, "notes_on_the_results": {"notes": ["The highest energy at which Rb 4p holds most of the states is −10.79 eV, and the next band begins 4.75 eV above that.", "The remaining notes are on the crystal's structure and ground state.", "Its opposed Cr moments are equal, as in an antiferromagnet, and it counts as ferrimagnetic only because no symmetry relates their sites.", "The electrons with a U may settle in several states, and this is the lowest that a search found in this cell."]}, "run_times": {"this_property": ["Our DFT code, r²SCAN+U+rVV10 single point with density of states (20 atoms, 48 k-points, 405-point k-mesh for the density of states, spin-polarised): 2.1 min on 16 vCPUs (AMD EPYC)."]}}